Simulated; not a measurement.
{"formula": "RbNaSnF6", "space_group": "P-31c", "property": "effective masses", "method": {"name": "r²SCAN without spin–orbit coupling or phonons, as the bare bands' conductivity masses, averaged over each edge's carriers at 300 K", "program": "The DFT code and BoltzTraP2 26.3.1", "known_error": "We have no test on bands as narrow as its holes', whose masses depend strongly on the functional, and whose real carriers often hop as small polarons, while in our tests the electrons' masses of 12 semiconductors were 8% off HSE06's."}, "notes": ["A carrier's mass is the harmonic mean over directions.", "The distance to the next band is the least at one k-point, among the states within 0.1 eV of the edge.", "A density-of-states mass gives the effective density of states at 300 K, and can lie under the conductivity mass where a band isn't parabolic.", "Values are capped at 50 mₑ. A heavier mass is only rough, and the interpolation's noise can make it far too light.", "The remaining notes are on the crystal's structure and ground state.", "The gap of a halide in r²SCAN is typically 25 to 35% too narrow, by our tests."], "caution": "Some of these results are doubtful; see the notes after them.", "structure": {"cell": {"a": 5.785, "c": 11.666}, "sites": [["Rb", "2b", 0, 0, 0], ["Na", "2c", "1/3", "2/3", 0.25], ["Sn", "2d", "2/3", "1/3", 0.25], ["F", "12i", 0.0415, 0.3954, 0.6544]], "relaxed_in": "r²SCAN", "starting_structure": "a calculated one from the Alexandria database"}, "values": {"electron_mass_mₑ": 0.74, "electron_masses_by_direction_mₑ": {"in the ab plane": 0.72, "along c": 0.78}, "electron_density_of_states_mass_mₑ": 0.73, "effective_density_of_conduction_states_at_300_K_per_cm3": 1.6e+19, "conduction_bottom_at": "Γ", "distance_to_the_next_conduction_band_eV": 0.51, "hole_mass_mₑ": "over 50", "hole_masses_by_direction_mₑ": {"in the ab plane": "over 50", "along c": 48}, "hole_density_of_states_mass_mₑ": 40, "effective_density_of_valence_states_at_300_K_per_cm3": 6.4e+21, "valence_top_at": "M", "distance_to_the_next_valence_band_eV": 0.0}, "ground_state": {"method": "r²SCAN", "program": "dft", "energy_above_hull_meV_per_atom": 20, "magnetic_order": "none"}, "notes_on_the_results": {"notes": ["Holes, whose edge lies at M: 73 mₑ in the ab plane and 47.6 along c, with a harmonic mean of 62. Their density-of-states mass, with all bands and valleys, is 40.1 mₑ. At the edge's own wavevector, the next band lies 0.04 eV lower. Among the states within 0.1 eV of the edge, that vertical distance falls to zero.", "A check of the slopes at some points suggests that the interpolation makes the holes about 14% too heavy.", "The remaining notes are on the crystal's structure and ground state.", "Another structure of this formula, a measured one (COD 1534505) in space group Pbcn, lies 19 meV per atom below the crystal."]}, "run_times": {"this_property": ["r²SCAN single point with band energies, 2 runs (18 atoms, 32 k-points): 7 s (bands at 3 k-points) and 21 s (bands at 28 k-points) on 4 vCPUs (Intel Xeon).", "r²SCAN single point with band energies, 4 runs (18 atoms, 32 k-points): from 8 s (bands at 70 k-points) to 35 s (bands at 320 k-points) on 16 vCPUs (Intel Xeon), summing to 74 s.", "BoltzTraP2, band interpolation and Boltzmann transport (18 atoms, 18 bands, 113 irreducible k-points): 24 s on 4 vCPUs (AMD EPYC).", "Together these used 23 vCPU-minutes."]}}